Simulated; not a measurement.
{"material": "amorphous SiO₂/largely crystalline HfO₂ with an oxide layer of 75% Ba and 25% Tb", "family": "dipole layers between amorphous silica and largely crystalline hafnia", "design": {"dopant": "Tb", "codopant": "Ba", "share": 75}, "added_cations_1e14_per_cm2": {"Ba": 5.44, "Tb": 1.81}, "method": "Learned potentials made this structure. NEP89 quenched the two films, and PET-MAD relaxed them, and then, with every mass set to 25 u, melted the middle of the stack at 5000 K, held it at 3200 K for 4.5 ps, cooled it to 1400 K in 9 ps and then to 100 K, and relaxed it. r²SCAN in our DFT code at 500 eV (PAW, Γ point, dipole correction) then relaxed it for up to 12 steps, towards 0.12 eV/Å. Atoms tagged 0 stayed where the potentials put them, and those tagged 2 moved as one body. The undoped stacks' and crystalline oxides' values were calculated beforehand in our DFT code, with the same PAW files. A threshold shift is the vacuum step of a blank, which is the same stack with a layer of HfO₂, less this stack's. The learned potential is poor for open 4f shells, so it melted Y in place of Tb, and only the DFT relaxation tells the two apart. There Tb is trivalent, with its 4f electrons held in the core, so their levels are left out of the gap.", "check_against_measurements": "This method missed its check: for six elements, differences between mean shifts were 0.32 V off, where 0.25 was allowed and predicting no change gives 0.44. That supports a large change's direction, and not its size. The other quantities are unchecked. No measured shift was compared for Ba. No measured shift was compared for Tb.", "limits": "There is no silicon channel, gate metal or fixed charge, and the layer was put at the interface by hand. The potentials have no explicit long-range electrostatics. PET-MAD's energies favour large dipoles more than r²SCAN's do, so it probably exaggerates differences between layers. The slab's free faces can set its gap. The melt's height is fixed by an assumed volume for each oxide, which the added thickness mostly repeats.", "note": "This is one small glass. Its step scatters from glass to glass by 0.6 to 1.2 V, depending on the layer, so only the mean of many is a prediction. A state's shares are as our DFT code divides it among the atoms, and another division would give other shares.", "caution": "Some of these results are doubtful; see the notes after them.", "zero_of_the_shifts": "The blank only adds HfO₂ to HfO₂, which should shift nothing, yet its vacuum step lies 0.26 ± 0.05 V from that of the stack with no layer, for an unknown cause. So the zero of these shifts is unsure by about that much, and those from the blank were mostly more negative than the measured ones.", "threshold_shift_of_all_cells_V": {"mean": -1.059, "standard_error": 0.084, "cells": 127, "mean_from_the_stack_with_no_layer": -0.798}, "r2SCAN": {"vacuum_step_hafnia_less_silica_eV": -1.458, "slab_gap_eV": 3.767, "highest_filled_state_shares": {"O": 0.91, "Si": 0.01, "Hf": 0.0, "Ba": 0.07, "Tb": 0.01}, "lowest_empty_state_shares": {"O": 0.39, "Si": 0.0, "Hf": 0.61, "Ba": 0.0, "Tb": 0.0}, "threshold_shift_V": 0.404, "largest_force_left_eV_per_angstrom": 0.303, "dopants": {"Ba": {"effective_coordination_number": 5.89, "oxygen_bond_angstrom": 2.753, "share_of_its_oxygens_on_Si": 0.62, "share_of_its_oxygens_on_Hf": 0.38}, "Tb": {"effective_coordination_number": 5.05, "oxygen_bond_angstrom": 2.232, "share_of_its_oxygens_on_Si": 0.55, "share_of_its_oxygens_on_Hf": 0.36}}, "Si_O_Si_bridges": 44, "oxygens_on_one_Si": 9, "O_O_bonds": 0}, "structure_from_the_learned_potentials": {"cell_angstrom": [10.5, 10.5, 30.0], "elements": "O Si O O O Si Si Si Si O O Si O O Si O O Si O O O Si O O O O O Si Si Si O O O O O Si O Si O Si O O O Si Si O O O Si Si O O Si O Si O O O O O O Si O O Si O O O O O O Si Hf O O Hf O Hf O Hf O O Hf O Hf O O O O O Hf Hf Hf O O Hf O O O Hf O Hf O Hf O O O O Hf Hf Hf Hf O Hf O O O Hf O O O O O Hf O Hf O O O O Hf O O O O Hf O O O O O Hf O O O O O Ba O Tb O O Ba O Ba Ba Ba Tb O O Ba", "tags": "00010110100001111010110111100011010001011100000110011110100001100101011122221121112222111111222122112222111122111222211221212211111221112122221111111111111111111", "positions_angstrom": [[9.705, 2.914, 5.501], [5.353, 4.503, 6.912], [2.316, 9.972, 6.026], [6.114, 3.752, 10.933], [0.91, 6.389, 7.842], [4.288, 5.685, 16.27], [5.045, 9.073, 11.404], [0.956, 6.766, 6.242], [2.667, 7.423, 11.55], [6.154, 0.969, 8.108], [7.594, 1.298, 5.939], [10.492, 2.656, 8.652], [0.578, 3.699, 7.556], [8.192, 8.456, 10.333], [4.032, 2.128, 11.699], [1.709, 7.309, 10.251], [2.199, 10.059, 10.481], [9.18, 1.547, 6.278], [5.384, 9.76, 9.993], [6.654, 5.392, 6.533], [0.637, 4.456, 11.871], [2.433, 10.156, 12.14], [1.204, 1.643, 9.029], [0.966, 10.444, 12.983], [3.014, 5.222, 17.19], [4.114, 9.966, 12.358], [8.533, 4.26, 12.178], [7.882, 5.614, 7.538], [3.874, 9.891, 6.562], [2.011, 6.292, 9.027], [4.523, 4.748, 14.998], [6.628, 6.216, 10.283], [5.508, 2.968, 6.395], [2.72, 5.931, 12.195], [10.183, 0.298, 5.928], [0.75, 9.684, 6.491], [4.953, 0.424, 5.86], [8.058, 6.945, 9.833], [9.308, 1.839, 7.876], [2.154, 4.651, 11.338], [10.241, 0.11, 10.569], [3.297, 3.608, 11.692], [0.666, 5.363, 5.419], [6.073, 1.426, 6.542], [3.725, 6.947, 6.725], [9.153, 5.271, 6.694], [5.13, 4.514, 8.533], [2.141, 4.846, 9.727], [9.638, 4.553, 11.088], [10.303, 4.247, 6.235], [4.221, 5.457, 6.267], [9.876, 3.407, 9.939], [1.0, 0.077, 9.507], [9.038, 9.418, 12.598], [6.324, 4.66, 9.669], [3.804, 10.355, 8.127], [7.44, 0.48, 11.344], [2.442, 7.147, 5.789], [4.506, 8.368, 6.488], [0.769, 9.697, 8.125], [0.193, 8.203, 6.026], [7.758, 9.444, 11.539], [7.296, 2.169, 14.656], [7.91, 7.113, 8.189], [4.909, 0.551, 9.076], [4.254, 7.65, 11.197], [7.689, 4.542, 8.759], [4.376, 1.647, 10.157], [3.37, 6.848, 8.321], [2.694, 1.346, 12.274], [9.328, 6.03, 10.374], [10.049, 0.183, 12.199], [0.93, 6.558, 24.142], [0.921, 2.556, 22.574], [0.93, 5.081, 22.758], [4.428, 1.304, 24.154], [0.23, 1.431, 18.911], [6.22, 10.3, 19.08], [2.679, 5.407, 24.574], [0.928, 2.688, 20.393], [7.534, 3.498, 18.694], [1.04, 9.317, 18.776], [6.177, 3.967, 23.048], [6.18, 0.156, 24.581], [0.926, 1.301, 24.154], [7.926, 10.334, 22.76], [7.986, 8.816, 18.733], [2.427, 1.329, 20.195], [4.335, 0.723, 18.842], [9.802, 9.908, 16.762], [6.055, 4.794, 19.116], [4.261, 2.166, 20.4], [7.928, 6.557, 24.145], [4.424, 7.805, 22.567], [0.928, 10.336, 22.753], [2.337, 0.601, 18.105], [2.676, 2.598, 24.529], [7.923, 2.557, 22.569], [3.044, 9.798, 16.695], [9.657, 10.214, 18.648], [6.18, 7.847, 24.522], [7.927, 1.306, 24.153], [4.429, 10.332, 22.766], [2.678, 3.965, 23.053], [8.035, 0.864, 19.172], [6.055, 1.196, 20.629], [5.024, 8.491, 18.558], [9.544, 1.538, 12.883], [6.177, 9.219, 23.05], [9.677, 9.222, 23.039], [2.848, 4.986, 19.162], [4.836, 8.884, 16.622], [4.393, 3.52, 18.888], [4.428, 6.552, 24.149], [2.671, 7.85, 24.52], [9.67, 2.601, 24.53], [7.923, 7.807, 22.56], [0.953, 8.069, 20.394], [2.769, 8.984, 20.98], [9.679, 5.412, 24.572], [4.427, 5.081, 22.759], [5.689, 5.615, 17.212], [9.678, 7.852, 24.51], [4.322, 7.844, 20.382], [4.424, 2.553, 22.569], [2.676, 9.218, 23.045], [9.936, 6.779, 20.188], [9.554, 3.327, 20.894], [9.68, 9.265, 20.831], [6.153, 8.854, 20.828], [8.219, 7.705, 20.446], [9.679, 0.157, 24.57], [6.178, 5.406, 24.573], [7.321, 6.319, 19.346], [2.068, 1.909, 16.732], [7.746, 2.457, 20.419], [2.673, 0.155, 24.573], [4.602, 5.92, 20.069], [7.927, 5.084, 22.757], [0.93, 7.806, 22.556], [6.175, 2.598, 24.524], [9.676, 3.969, 23.053], [6.203, 3.773, 20.932], [6.502, 8.175, 15.716], [6.432, 8.69, 12.199], [1.062, 4.143, 19.039], [6.088, 10.494, 17.046], [5.508, 5.573, 12.78], [2.366, 6.914, 19.523], [7.628, 7.106, 17.193], [5.136, 2.194, 12.849], [2.173, 8.501, 12.59], [8.004, 10.304, 15.048], [2.732, 3.769, 20.946], [5.124, 2.314, 15.719], [1.158, 7.843, 16.411], [1.23, 2.315, 14.148], [7.393, 2.373, 12.473], [9.457, 6.29, 16.634], [3.877, 7.22, 15.903], [9.721, 3.896, 17.386]]}, "structure_after_r2SCAN": {"cell_angstrom": [10.5, 10.5, 30.0], "elements": "O Si O O O Si Si Si Si O O Si O O Si O O Si O O O Si O O O O O Si Si Si O O O O O Si O Si O Si O O O Si Si O O O Si Si O O Si O Si O O O O O O Si O O Si O O O O O O Si Hf O O Hf O Hf O Hf O O Hf O Hf O O O O O Hf Hf Hf O O Hf O O O Hf O Hf O Hf O O O O Hf Hf Hf Hf O Hf O O O Hf O O O O O Hf O Hf O O O O Hf O O O O Hf O O O O O Hf O O O O O Ba O Tb O O Ba O Ba Ba Ba Tb O O Ba", "tags": "00010110100001111010110111100011010001011100000110011110100001100101011122221121112222111111222122112222111122111222211221212211111221112122221111111111111111111", "positions_angstrom": [[9.705, 2.914, 5.501], [5.353, 4.503, 6.912], [2.316, 9.972, 6.026], [6.09, 3.83, 10.948], [0.91, 6.389, 7.842], [3.38, 5.37, 15.426], [5.027, 9.077, 11.383], [0.956, 6.766, 6.242], [2.665, 7.424, 11.504], [6.154, 0.969, 8.108], [7.594, 1.298, 5.939], [10.492, 2.656, 8.652], [0.578, 3.699, 7.556], [8.246, 8.488, 10.248], [4.008, 2.088, 11.639], [1.675, 7.31, 10.234], [2.193, 10.036, 10.464], [9.18, 1.547, 6.278], [5.382, 9.784, 9.998], [6.654, 5.392, 6.533], [0.668, 4.556, 11.813], [2.383, 10.143, 12.129], [1.204, 1.643, 9.029], [0.92, 10.435, 12.944], [2.079, 4.93, 16.29], [4.084, 9.879, 12.416], [8.585, 4.35, 12.143], [7.882, 5.614, 7.538], [3.874, 9.891, 6.562], [2.011, 6.292, 9.027], [3.641, 4.314, 14.256], [6.652, 6.251, 10.282], [5.508, 2.968, 6.395], [2.787, 5.928, 12.099], [10.183, 0.298, 5.928], [0.75, 9.684, 6.491], [4.953, 0.424, 5.86], [8.082, 6.962, 9.809], [9.308, 1.839, 7.876], [2.202, 4.651, 11.279], [10.228, 0.132, 10.55], [3.258, 3.534, 11.594], [0.666, 5.363, 5.419], [6.073, 1.426, 6.542], [3.725, 6.947, 6.725], [9.153, 5.271, 6.694], [5.13, 4.514, 8.533], [2.16, 4.834, 9.673], [9.679, 4.616, 11.043], [10.303, 4.247, 6.235], [4.221, 5.457, 6.267], [9.89, 3.429, 9.934], [0.992, 0.077, 9.499], [9.015, 9.431, 12.549], [6.318, 4.703, 9.666], [3.804, 10.355, 8.127], [7.448, 0.509, 11.294], [2.442, 7.147, 5.789], [4.506, 8.368, 6.488], [0.769, 9.697, 8.125], [0.193, 8.203, 6.026], [7.79, 9.477, 11.412], [7.149, 2.506, 14.546], [7.91, 7.113, 8.189], [4.909, 0.551, 9.076], [4.239, 7.674, 11.132], [7.689, 4.542, 8.759], [4.337, 1.662, 10.089], [3.37, 6.848, 8.321], [2.696, 1.297, 12.25], [9.371, 6.077, 10.323], [10.012, 0.231, 12.181], [0.046, 6.296, 23.227], [0.038, 2.294, 21.658], [0.046, 4.82, 21.843], [3.544, 1.042, 23.239], [-0.585, 1.094, 18.02], [5.372, 9.992, 18.264], [1.796, 5.146, 23.659], [0.041, 2.428, 19.446], [6.6, 3.223, 17.748], [0.141, 8.982, 17.855], [5.294, 3.706, 22.133], [5.296, -0.106, 23.665], [0.043, 1.039, 23.238], [7.042, 10.073, 21.844], [7.102, 8.566, 17.895], [1.577, 1.068, 19.393], [3.497, 0.371, 18.082], [8.813, 9.571, 15.893], [5.187, 4.574, 18.261], [3.412, 1.906, 19.527], [7.045, 6.295, 23.229], [3.541, 7.543, 21.651], [0.044, 10.074, 21.837], [1.529, 0.227, 17.388], [1.793, 2.336, 23.613], [7.04, 2.296, 21.653], [2.144, 9.462, 15.869], [8.792, 9.922, 17.78], [5.297, 7.585, 23.606], [7.044, 1.044, 23.237], [3.545, 10.07, 21.85], [1.794, 3.704, 22.137], [7.174, 0.61, 18.251], [5.229, 0.947, 19.759], [4.151, 8.168, 17.655], [9.494, 1.597, 12.811], [5.294, 8.957, 22.134], [8.794, 8.96, 22.123], [1.944, 4.681, 18.26], [3.927, 8.598, 15.726], [3.552, 3.249, 17.997], [3.545, 6.29, 23.234], [1.788, 7.588, 23.604], [8.787, 2.34, 23.615], [7.04, 7.545, 21.644], [0.085, 7.77, 19.47], [1.875, 8.733, 20.056], [8.796, 5.151, 23.657], [3.544, 4.819, 21.844], [4.818, 5.329, 16.328], [8.795, 7.591, 23.594], [3.414, 7.557, 19.474], [3.541, 2.292, 21.654], [1.793, 8.956, 22.129], [9.052, 6.496, 19.324], [8.677, 3.056, 19.977], [8.807, 8.995, 19.925], [5.259, 8.59, 19.939], [7.359, 7.428, 19.576], [8.796, -0.104, 23.655], [5.295, 5.144, 23.657], [6.468, 6.061, 18.464], [1.531, 1.683, 16.201], [6.881, 2.21, 19.482], [1.79, -0.106, 23.658], [3.728, 5.646, 19.185], [7.044, 4.823, 21.842], [0.047, 7.545, 21.64], [5.291, 2.337, 23.608], [8.793, 3.708, 22.138], [5.342, 3.521, 20.031], [5.624, 7.869, 14.782], [6.464, 8.713, 12.091], [0.171, 3.848, 18.089], [5.19, 10.187, 16.212], [5.53, 5.772, 12.855], [1.511, 6.593, 18.713], [6.795, 6.932, 16.34], [5.171, 2.005, 12.714], [2.113, 8.471, 12.558], [6.999, 10.271, 14.374], [1.847, 3.513, 20.032], [4.732, 2.284, 15.416], [0.143, 7.887, 15.004], [1.198, 2.612, 13.947], [7.391, 2.496, 12.365], [8.526, 6.105, 15.58], [3.066, 6.894, 14.989], [8.756, 3.625, 16.218]]}, "notes_on_the_results": {"known_limit": "Where our DFT code holds a lanthanide's 4f shell in the core, it uses pslibrary's PAW files with an added f projector. That projector was set by agreement with VASP, so a repeat in VASP isn't wholly independent. "}, "run_times": ["melt and quench of 2 cells with the learned potential PET-MAD, 64 runs (161 atoms): 2,252 to 5,806 s each on 4 vCPUs (AMD EPYC, Intel Xeon).", "r²SCAN relaxation in our DFT code, 127 runs (161 atoms): 147 to 1,047 s each on 16 vCPUs (AMD EPYC, Intel Xeon).", "HSE06 single point in our DFT code, 4 runs (161 atoms): 501 to 868 s each on 16 vCPUs (AMD EPYC, Intel Xeon)."]}